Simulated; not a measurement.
{"formula": "Mg2FeNb2O8", "space_group": "C2/c", "property": "magnetic ground state among collinear orders", "method": {"name": "r²SCAN+U (U = 2.5 eV on Fe)", "program": "dft", "known_error": "On oxides and halides with a U in our tests, it told rightly whether a magnet has a net moment or is an antiferromagnet in 158 of 184, missed measured ordered moments by 0.3 μB on average, and gave an order to 10 of 11 that really have none. Its competing phases and elements may have used any of our builds. Put on one zero, their energies agreed within 0.13 meV per atom in nine of ten, but about one magnetic run in fifty ended in another state."}, "notes": ["The moments are spins alone, and a site's is that within a sphere whose radius is about 0.4 of its atom's shortest bond.", "A label such as O1 counts that element's sites, in the structure's order.", "In our tests on oxides, the gap in r²SCAN with a U missed measured ones by 0.5 eV on average, and was about as often too wide as too narrow."], "caution": "Some of these results are doubtful; see the notes after them.", "structure": {"cell": {"a": 19.059, "b": 5.988, "c": 5.116, "beta": 90.14}, "sites": [["Mg", "8f", 0.2295, 0.1396, 0.2526], ["Fe", "4e", 0, 0.1544, 0.25], ["Nb", "8f", 0.1165, 0.3305, 0.7594], ["O", "8f", 0.0599, 0.1263, 0.9198], ["O", "8f", 0.0722, 0.3931, 0.4249], ["O", "8f", 0.1883, 0.3958, 0.0443], ["O", "8f", 0.1908, 0.1455, 0.616]], "relaxed_in": "r²SCAN+U (U = 2.5 eV on Fe)", "starting_structure": "a calculated one from the Materials Project"}, "values": {"magnetic_order": "ferromagnetic", "kind_of_order_is_decided_in_this_method": false, "net_moment_μB_per_formula_unit": 4.0, "magnetisation_T": 0.32, "site_moments_μB": {"Fe": 3.43, "O1": 0.04}, "list_of_orders": [{"order": "spins opposed in none of the Fe–Fe pairs at 3.16 Å, none at 4.87 Å and all at 9.93 Å", "energy_meV_per_magnetic_atom": 0.0}, {"order": "parallel spins", "energy_meV_per_magnetic_atom": 0}, {"order": "spins opposed in all of the Fe–Fe pairs at 3.16 Å, none at 4.87 Å and half at 9.93 Å", "energy_meV_per_magnetic_atom": 0.3}, {"order": "spins opposed in none of the Fe–Fe pairs at 3.16 Å, all at 4.87 Å and half at 9.93 Å", "energy_meV_per_magnetic_atom": 0.6}]}, "ground_state": {"method": "r²SCAN+U", "program": "dft", "energy_above_hull_meV_per_atom": 10}, "notes_on_the_results": {"notes": ["By their coarse meshes of k-points, the list's energies can be several meV off.", "The lowest orders that were compared lie within 1 meV per magnetic atom of each other, so in this method the crystal would order only below about 10 K, if at all, unless other pairs of spins couple more strongly.", "The lowest calculated mixture of competing phases rests on the fitted energy of Fe, with which that metal's compounds are usually off by 0.1 eV for each of its atoms, and seldom by over 0.3. Alloys and other metal-rich compounds of Fe are left out in r²SCAN+U, and one of them might lower the mixture.", "The magnetic order is undecided, since the lowest states are too close to rank with confidence. One of them has opposed spins and no net moment, and the values are for another.", "This is the lowest state found from ten collinear starts. The list's distances and energies, per Fe, are from rougher runs with fewer k-points, on the structure relaxed from parallel spins. With the full k-points, and relaxed only where that promised a gain, the best other state lies within 0.1 meV per Fe of it. In the rougher runs, an opposed order at +0.8 meV per Fe has a gap in r²SCAN+U that is 0.11 eV wider than parallel spins'. The list leaves out further states, from +0.7 up.", "The electrons with a U may settle in several states, and this is the lowest that a search found in this cell. A run that starts from free atoms' orbitals, with high parallel spins, ends instead in another insulating state. That lies 4 meV per atom above the lowest state that a search of the orbitals finds, with both on a starting guess that a learned potential had relaxed and DFT hadn't."]}}